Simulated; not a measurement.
{"formula": "Ti3GeO7", "space_group": "P2_1/m", "property": "band gap", "method": {"name": "HSE06, without phonons or spin–orbit coupling, but for the values that name the coupling", "program": "dft", "known_error": "In our tests on 25 oxides of early transition metals to which it gave 2 to 4 eV, HSE06 missed the measured gap, mostly an edge of absorption, by 0.4 eV on average, and was usually too wide."}, "notes": ["HSE06's band edges were sought on its k-mesh, at points where the ground state's bands lie at or near their edges, and where its own levels pointed to a narrower gap. So a place that symmetry doesn't fix is usually taken from those bands, and is only rough.", "Coordinates of k are in the reciprocal axes of the conventional cell."], "values": {"band_gap_eV": 2.95, "gap_type": "indirect", "valence_top_at": "near k = (0.49, 0.47, −0.07)", "conduction_bottom_at": "zone-boundary point k = (0.5, 0, 0)", "least_direct_gap_eV": 3.28, "least_direct_gap_at": "near k = (0.17, 0.4, −0.39)", "band_gap_with_spin_orbit_eV": 2.94}, "structure": {"cell": {"a": 6.537, "b": 3.753, "c": 10.677, "beta": 96.82}, "sites": [["Ti", "2e", 0.0502, 0.25, 0.3936], ["Ti", "2e", 0.193, 0.25, 0.0642], ["Ti", "2e", 0.7417, 0.25, 0.1603], ["Ge", "2e", 0.4714, 0.25, 0.6206], ["O", "2e", 0.0639, 0.25, 0.2171], ["O", "2e", 0.2438, 0.25, 0.8803], ["O", "2e", 0.3475, 0.25, 0.4555], ["O", "2e", 0.4539, 0.25, 0.1275], ["O", "2e", 0.7451, 0.25, 0.334], ["O", "2e", 0.8565, 0.25, 0.9827], ["O", "2e", 0.9681, 0.25, 0.5738]], "relaxed_in": "r²SCAN+U (U = 1.4 eV on Ti)", "starting_structure": "a guess, made by putting other elements into another crystal's structure, and relaxing or resizing it with learned potentials"}, "ground_state": {"method": "r²SCAN+U", "program": "dft", "energy_above_hull_meV_per_atom": 83, "band_gap_eV": 2.21, "magnetic_order": "none"}, "notes_on_the_results": {"notes": ["The gap with spin–orbit coupling is HSE06's, less the 0.01 eV that the coupling takes from the gap in r²SCAN on this structure."]}, "run_times": {"this_property": ["HSE06 single point with band energies (22 atoms, 36 k-points, bands at 5 k-points): 29 s on 16 vCPUs (AMD EPYC).", "r²SCAN single point (22 atoms, 36 k-points): 11 s on 4 vCPUs (AMD EPYC).", "r²SCAN single point (22 atoms, 150 k-points): 11 s on 16 vCPUs (AMD EPYC).", "r²SCAN single point with band energies, 2 runs (22 atoms, 36 k-points): 9 s (bands at 101 k-points) and 9 s (bands at 51 k-points) on 16 vCPUs (AMD EPYC).", "r²SCAN single point with band energies (22 atoms, 36 k-points, bands at 24 k-points): 15 s on 4 vCPUs (AMD EPYC).", "r²SCAN+SOC single point with band energies (22 atoms, 36 k-points, with a search for the band edges over many further k-points): 18 s on 16 vCPUs (AMD EPYC).", "Together these used 22 vCPU-minutes.", "Of these, the runs added for a hybrid functional (methods run: HSE06) used 7.7 vCPU-minutes.", "Of these, the runs added for a study of the band edges with spin–orbit coupling (methods run: r²SCAN, r²SCAN+SOC) used 14 vCPU-minutes.", "A calculation may also rest on runs that weren't added for it."]}}